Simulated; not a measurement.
{"formula": "CaC2O4·3H2O", "space_group": "P-1", "property": "orbital make-up of the electronic states", "method": {"name": "r²SCAN+rVV10, with Löwdin's projections of the states", "program": "our DFT code", "known_error": "In our tests on 61 crystals, our DFT code and VASP agreed within 0.05 eV on a centre and 1 point on a share nine times in ten, but another choice of orbitals often changes a share by 10 to 60% of itself, and typically moves a centre by 0.1 eV, or by 0.3 for an early metal's d and 0.7 for a metal's p."}, "notes": ["Our DFT code projects the states on free atoms' orbitals, made orthogonal by Löwdin's method, and our own script averages over energy, so counts and shares are approximate.", "A shell's centre is the mean energy of the middle 80% of its filled states, over all its element's atoms, and its marks are the means around their 10% and 90% points. Its count includes its share of the bonds, so a formally empty shell has one too.", "Energies are from the valence-band top, and states are counted down to −12 eV. A shell may have gaps between its marks, so its centre is a mean and needn't be a level. Weight in a distant band can pull a mark far out, and the centre too.", "The shares of the highest filled and the lowest empty state are means over any states that are degenerate with them. Those within 0.3 eV can differ, since a flatter band nearby can outweigh that state.", "The rest of the states lies in shells that aren't named, such as most elements' outer s, or in no orbital, as between the atoms. Most metals' empty p shells aren't projected on, so their neighbours' counts and shares take in part of that weight.", "The empty d shell of Ca is projected on for the shares, and not for the counts.", "The d shell of Ca is wide enough to take in part of the neighbours' states, so its weight in the filled states can be too high.", "The remaining notes are on the crystal's structure and ground state.", "The gap in r²SCAN+rVV10 is typically 20 to 30% too narrow, by our tests."], "caution": "Some of these results are doubtful; see the notes after them.", "structure": {"cell": {"a": 6.073, "b": 6.986, "c": 8.359, "alpha": 76.38, "beta": 69.31, "gamma": 69.67}, "sites": [["Ca", "2i", 0.0933, 0.2697, 0.1911], ["H", "2i", 0.1575, 0.2114, 0.836], ["H", "2i", 0.2139, 0.0013, 0.5769], ["H", "2i", 0.2671, 0.9793, 0.9137], ["H", "2i", 0.2918, 0.8481, 0.3722], ["H", "2i", 0.3766, 0.8107, 0.6694], ["H", "2i", 0.4629, 0.8664, 0.1847], ["C", "2i", 0.062, 0.398, 0.5489], ["C", "2i", 0.4193, 0.5759, 0.9446], ["O", "2i", 0.0721, 0.409, 0.6935], ["O", "2i", 0.1416, 0.2403, 0.475], ["O", "2i", 0.2207, 0.1225, 0.9312], ["O", "2i", 0.2311, 0.537, 0.9496], ["O", "2i", 0.2483, 0.8508, 0.6129], ["O", "2i", 0.2897, 0.8969, 0.2534], ["O", "2i", 0.4925, 0.7278, 0.8575]], "relaxed_in": "r²SCAN+rVV10", "starting_structure": "a measured one from the Crystallography Open Database"}, "values": {"filled_shells": {"H 1s": {"electrons_per_atom": 0.4, "centre_eV": -6.71, "lower_mark_eV": -7.9, "upper_mark_eV": -3.7}, "C 2p": {"electrons_per_atom": 1.9, "centre_eV": -6.0, "lower_mark_eV": -10.4, "upper_mark_eV": -2.5}, "O 2p": {"electrons_per_atom": 4.9, "centre_eV": -3.19, "lower_mark_eV": -7.1, "upper_mark_eV": -0.6}}, "shares_within_0.3_eV_of_the_valence_band_top_percent": {"O 2p": 82, "C 2p": 8, "Ca 3d": 1, "H 1s": 1, "the rest": 7}, "shares_within_0.3_eV_of_the_conduction_band_bottom_percent": {"C 2p": 48, "O 2p": 45, "Ca 3d": 2, "H 1s": 1, "the rest": 4}, "shares_of_the_highest_filled_state_percent": {"O 2p": 80, "C 2p": 10, "H 1s": 1, "Ca 3d": 1, "the rest": 8}, "shares_of_the_lowest_empty_state_percent": {"C 2p": 48, "O 2p": 44, "Ca 3d": 3, "H 1s": 2, "the rest": 4}}, "ground_state": {"method": "r²SCAN+rVV10", "program": "our DFT code", "energy_above_hull_meV_per_atom": 28, "magnetic_order": "none"}, "notes_on_the_results": {"notes": ["What a shell has below the lowest energy that is counted, as in the 2s bands of N, O and F, is left out, so its count can be short. That limit may run through a band here, so the marks and centres of C 2p may depend on it."]}, "run_times": {"this_property": ["Our DFT code, r²SCAN+rVV10 single point with density of states, 2 runs (32 atoms, 80 k-points, 630-point k-mesh for the density of states): 61 to 64 s each on 16 vCPUs (AMD EPYC).", "Of these, the runs added for the analysis of the shells (methods run: r²SCAN+rVV10) used 16 vCPU-minutes.", "Of these, the runs added for the analysis of the band edges (methods run: r²SCAN+rVV10) used 17 vCPU-minutes.", "A calculation may also rest on runs that weren't added for it."]}}